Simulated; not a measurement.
{"formula": "TiAuGa", "space_group": "F-43m", "property": "Mössbauer parameters", "of": {"nucleus": "197Au"}, "method": {"name": "r²SCAN", "program": "dft", "known_error": "In our tests on ten salts, and no alloy, its splittings missed the measured ones by 0.4 mm/s on average, and by as much where they were small."}, "notes": ["The parameters are for atoms at rest. They are calculated with harder PAW data than usual. Velocities are for the γ ray of 77.3 keV.", "The line was fitted to shifts from −1.47 to +2.45 mm/s, so one outside that range may be further off.", "The values leave out spin–orbit coupling.", "The remaining notes are on the crystal's structure and ground state.", "In an intermetallic compound, boride, carbide or silicide of a transition metal, the gap in r²SCAN can be too wide as well as too narrow.", "With spin–orbit coupling a gap in r²SCAN is usually too narrow, so it needn't be nearer the real one than the gap without."], "caution": "The crystal's structure or ground state is in some doubt; see the notes after the results.", "structure": {"cell": {"a": 6.049}, "sites": [["Ti", "4a", 0, 0, 0], ["Au", "4c", 0.25, 0.25, 0.25], ["Ga", "4b", 0.5, 0.5, 0.5]], "relaxed_in": "r²SCAN", "starting_structure": "a calculated one from the Alexandria database"}, "values": {"sites": {"Au": {"isomer_shift_mm_per_s": null, "quadrupole_splitting_mm_per_s": 0}}}, "ground_state": {"method": "r²SCAN", "program": "dft", "energy_above_hull_meV_per_atom": 17, "magnetic_order": "none"}, "notes_on_the_results": {"notes": ["At Au the isomer shift comes out as +6.23 mm/s.", "By Löwdin's projections, Au's d orbitals hold 9.41 electrons. These counts move charge from anions to cations, so they compare only between sites with like neighbours, and to about 0.03 electron.", "The isomer shift is against a source in Pt, from the density at the nucleus by a straight line that is fitted to the measured shifts of 12 sites. It misses those by nearly a fifth of their range, so the shift isn't given as a value.", "The remaining notes are on the crystal's structure and ground state.", "The crystal lies 17 meV per atom above another structure of this formula, one from our own calculations in space group P6_3mc."]}, "run_times": {"this_property": ["r²SCAN single point with electric field gradients (3 atoms, 9×9×9 k-mesh, 800 eV cutoff): 8 s on 4 vCPUs (AMD EPYC).", "r²SCAN single point (3 atoms, 9×9×9 k-mesh): 5 s on 4 vCPUs (AMD EPYC).", "Together these used 52 vCPU-seconds."]}}